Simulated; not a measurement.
{"formula": "CeUBr2Cl4", "space_group": "Pm", "property": "electric field gradients and quadrupole couplings", "method": {"name": "r²SCAN+U (U = 1 eV on Ce and 1 eV on uranium)", "program": "dft", "known_error": "In our tests on 74 crystals, none a known magnet or with a U, 83 quadrupole couplings lay typically 10% from the measured ones, but small ones can be far off, and in four salts with nearly degenerate d orbitals Fe's Mössbauer splittings were mostly 1.6 to 3 times too large."}, "notes": ["The gradients are for atoms at rest. Vzz is the tensor's principal value of largest size. A coupling is the size of eQVzz/h, for the isotope's tabulated quadrupole moment Q (Stone, IAEA, INDC(NDS)-0833, 2021). A site's number counts its element's sites in the structure's order.", "Spin–orbit coupling is left out, which can move the gradients at and beside Ce and U. In our tests it moved some heavy elements' by next to nothing, and Bi's in Bi₂Se₃ by over half.", "The gradients are those of the magnetic state, whose order, uneven filling of the orbitals or slight distortion can give a site a gradient or an asymmetry that the structure's symmetry forbids. Where it makes a site's atoms differ, the largest is given. An NQR line leaves out the hyperfine field of that order, which would split it.", "The remaining notes are on the crystal's structure and ground state.", "The ground state's moments on uranium are the spins alone, without the orbital moments that spin–orbit coupling brings. The real moments on uranium, and their order, may be quite different, or they may vanish.", "In our tests on UO₂, CeO₂ and CeF₃, the gap in r²SCAN+U was about 1 to 3 eV too narrow (against the measured gaps in Chen and Kaltsoyannis, J. Phys. Chem. C 126, 11426, 2022; Lukens et al., Chemical Science, 2023; and Itoh et al., Journal of Luminescence, 2009).", "With spin–orbit coupling a gap in r²SCAN+U is usually too narrow, so it needn't be nearer the real one than the gap without.", "r²SCAN+U can choose the wrong magnetic order, or give one to a crystal that really has none."], "caution": "The crystal's structure or ground state is in some doubt; see the notes after the results.", "values": {"sites": {"Ce": {"Vzz_1e21_V_per_m2": null}, "U": {"Vzz_1e21_V_per_m2": null}, "Br1": {"Vzz_1e21_V_per_m2": -8.5, "asymmetry": 0.62, "isotope": "79Br", "quadrupole_coupling_size_MHz": 63.4, "highest_NQR_line_MHz": 33.7}, "Br2": {"Vzz_1e21_V_per_m2": -8.36, "asymmetry": 0.59, "isotope": "79Br", "quadrupole_coupling_size_MHz": 62.4, "highest_NQR_line_MHz": 33.0}, "Cl1": {"Vzz_1e21_V_per_m2": -5.05, "asymmetry": 0.44, "Vzz_axis": "at 71° to its shortest bond (to U)", "isotope": "35Cl", "quadrupole_coupling_size_MHz": 9.98, "highest_NQR_line_MHz": 5.15}, "Cl2": {"Vzz_1e21_V_per_m2": -4.5, "asymmetry": 0.41, "Vzz_axis": "at 72° to its shortest bond (to U)", "isotope": "35Cl", "quadrupole_coupling_size_MHz": 8.89, "highest_NQR_line_MHz": 4.56}, "Cl3": {"Vzz_1e21_V_per_m2": -4.88, "asymmetry": 0.48, "Vzz_axis": "at 70° to its shortest bond (to Ce)", "isotope": "35Cl", "quadrupole_coupling_size_MHz": 9.65, "highest_NQR_line_MHz": 5.01}, "Cl4": {"Vzz_1e21_V_per_m2": -4.63, "asymmetry": 0.56, "Vzz_axis": "at 61° to its shortest bond (to U)", "isotope": "35Cl", "quadrupole_coupling_size_MHz": 9.15, "highest_NQR_line_MHz": 4.81}}}, "structure": {"cell": {"a": 7.446, "b": 4.367, "c": 7.7, "beta": 117.05}, "sites": [["Ce", "1a", 0, 0, 0], ["U", "1b", 0.344, 0.5, 0.6736], ["Br", "1a", 0.3863, 0, 0.4122], ["Br", "1b", 0.9542, 0.5, 0.2581], ["Cl", "1a", 0.0708, 0, 0.6509], ["Cl", "1a", 0.5731, 0, 0.9336], ["Cl", "1b", 0.2693, 0.5, 0.0201], ["Cl", "1b", 0.7654, 0.5, 0.7393]], "relaxed_in": "r²SCAN+U (U = 1 eV on Ce and 1 eV on uranium)", "starting_structure": "a calculated one from the Open Quantum Materials Database"}, "ground_state": {"method": "r²SCAN+U", "program": "dft", "energy_above_hull_meV_per_atom": 0, "magnetic_order": "antiferromagnetic", "kind_of_order_is_decided_in_this_method": false}, "notes_on_the_results": {"notes": ["In 10²¹ V/m², Vzz comes out as −3.75 (asymmetry 0.67) at Ce and −6.93 (asymmetry 0.71) at U. That isn't given as a value, since the f shell may be partly filled, and this calculation can't be relied on for which of its orbitals are filled.", "By Löwdin's projections, Cl1's p orbital along the axis of Vzz holds 1.86 electrons, and the two across it 1.77 each on average; Cl3's p orbital along the axis of Vzz holds 1.86 electrons, and the two across it 1.78 each on average; Cl4's p orbital along the axis of Vzz holds 1.86 electrons, and the two across it 1.78 each on average. These counts move charge from anions to cations, so they compare only between sites with like neighbours, and to about 0.03 electron. In our tests an imbalance of under 0.2 electron followed the gradient poorly.", "The remaining notes are on the crystal's structure and ground state.", "The magnetic order is undecided, since the lowest states are too close to rank with confidence.", "The gap depends on the order: in r²SCAN+U and on the same k-points, another state, with a net moment of 4.0 μB per formula unit, has a gap that is 0.06 eV narrower.", "The electrons with a U may settle in several states, and this is the lowest that a search found in this cell."]}, "run_times": {"this_property": ["r²SCAN+U single point with electric field gradients (16 atoms, 105 k-points, spin-polarised): 2.8 min on 16 vCPUs (Intel Xeon).", "r²SCAN+U single point (16 atoms, 105 k-points, spin-polarised): 4.0 min on 16 vCPUs (Intel Xeon).", "Together these used 1.8 vCPU-hours."]}}